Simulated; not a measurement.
{"formula": "C11H20N2O2", "space_group": "Pc", "property": "effective masses", "method": {"name": "r²SCAN+rVV10 without spin–orbit coupling or phonons, as the bare bands' conductivity masses, averaged over each edge's carriers at 300 K", "program": "The DFT code and BoltzTraP2 26.3.1"}, "notes": ["A carrier's mass is the harmonic mean over directions.", "The distance to the next band is the least at one k-point, among the states within 0.1 eV of the edge.", "A density-of-states mass gives the effective density of states at 300 K, and can lie under the conductivity mass where a band isn't parabolic.", "Values are capped at 50 mₑ. A heavier mass is only rough, and the interpolation's noise can make it far too light.", "Coordinates of k are in the reciprocal axes of the conventional cell.", "The remaining notes are on the crystal's structure and ground state.", "In a crystal of molecules, the gap in r²SCAN+rVV10 was typically 35 to 45% narrower than by G₀W₀ in our tests."], "values": {"electron_mass_mₑ": 7.8, "electron_masses_by_direction_mₑ": {"along c": 4.5, "along b": 6.4, "normal to the bc plane": "over 50"}, "electron_density_of_states_mass_mₑ": 7.3, "effective_density_of_conduction_states_at_300_K_per_cm3": 5e+20, "conduction_bottom_at": "Γ", "distance_to_the_next_conduction_band_eV": 0.0, "hole_mass_mₑ": 11, "hole_masses_by_direction_mₑ": {"at 3° from c": 5.4, "at 3° from the normal to the bc plane": 22, "along b": 30}, "hole_density_of_states_mass_mₑ": 8.1, "effective_density_of_valence_states_at_300_K_per_cm3": 5.8e+20, "valence_top_at": "zone-boundary point k = (0.5, 0, 0)", "distance_to_the_next_valence_band_eV": 0.02}, "structure": {"cell": {"a": 9.211, "b": 9.469, "c": 7.432, "beta": 114.37}, "sites": [["C", "2a", 0, 0.0559, 0], ["C", "2a", 0.0068, 0.3713, 0.4296], ["C", "2a", 0.1381, 0.3273, 0.6272], ["C", "2a", 0.2879, 0.2844, 0.6025], ["C", "2a", 0.396, 0.1257, 0.9], ["C", "2a", 0.4335, 0.249, 0.7942], ["C", "2a", 0.4454, 0.3173, 0.1027], ["C", "2a", 0.5772, 0.2179, 0.7463], ["C", "2a", 0.72, 0.1504, 0.9119], ["C", "2a", 0.8657, 0.1496, 0.8637], ["C", "2a", 0.8484, 0.4057, 0.4383], ["H", "2a", 0.0423, 0.0888, 0.1542], ["H", "2a", 0.0486, 0.4634, 0.3754], ["H", "2a", 0.102, 0.0571, 0.9611], ["H", "2a", 0.0963, 0.24, 0.6906], ["H", "2a", 0.1646, 0.4157, 0.7309], ["H", "2a", 0.2645, 0.1913, 0.5072], ["H", "2a", 0.3236, 0.3689, 0.5287], ["H", "2a", 0.3879, 0.1107, 0.1778], ["H", "2a", 0.4774, 0.4617, 0.909], ["H", "2a", 0.5364, 0.1503, 0.6152], ["H", "2a", 0.6117, 0.3188, 0.703], ["H", "2a", 0.6903, 0.0414, 0.9343], ["H", "2a", 0.748, 0.2064, 1.0516], ["H", "2a", 0.7598, 0.4398, 0.2945], ["H", "2a", 0.7993, 0.314, 0.4832], ["H", "2a", 0.8291, 0.1137, 0.711], ["H", "2a", 0.9079, 0.2584, 0.868], ["H", "2a", 0.8615, 0.4905, 0.5438], ["H", "2a", 0.9896, 0.2873, 0.3211], ["H", "2a", 0.9599, 0.0536, 0.4906], ["O", "2a", 0.3602, 0.005, 0.8386], ["O", "2a", 0.454, 0.3858, 0.2463], ["N", "2a", 0.4073, 0.1733, 0.0767], ["N", "2a", 0.4696, 0.3591, 0.944]], "relaxed_in": "r²SCAN+rVV10", "starting_structure": "a measured one from the Crystallography Open Database"}, "ground_state": {"method": "r²SCAN+rVV10", "program": "dft", "energy_above_hull_meV_per_atom": 75, "magnetic_order": "none"}, "notes_on_the_results": {"notes": ["The conduction band comes within 0.02 eV of its bottom at the zone-boundary point k = (0.5, 0, 0) too.", "Electrons, whose edge lies at Γ: 4.47 mₑ along c, 6.38 along b and 190 normal to the bc plane, with a harmonic mean of 7.78. Their band comes within 0.02 eV of that edge at the zone-boundary point k = (0.5, 0, 0), where the gap counts as direct. Their density-of-states mass, with all bands and valleys, is 7.32 mₑ. At the edge's own wavevector, the next band lies 0.22 eV higher. Among the states within 0.1 eV of the edge, that vertical distance falls to zero."], "on_the_method": {"known_error": "We have no test on crystals of molecules or on bands as narrow as its electrons' and holes', whose masses depend strongly on the functional, and whose real carriers often hop as small polarons."}}, "run_times": {"this_property": ["r²SCAN+rVV10 single point with band energies, 5 runs (70 atoms, 20 k-points): from 25 s (bands at 33 k-points) to 3.1 min (bands at 320 k-points) on 16 vCPUs (AMD EPYC), summing to 8.1 min.", "BoltzTraP2, band interpolation and Boltzmann transport (70 atoms, 6 bands, 254 irreducible k-points): 3 s on 4 vCPUs (Intel Xeon).", "Together these used 2.2 vCPU-hours."]}}